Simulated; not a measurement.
{"formula": "Ca2MnCrO6", "space_group": "P-1", "property": "electric field gradients and quadrupole couplings", "method": {"name": "r²SCAN+U (U = 1.7 eV on Mn and 1 eV on Cr)", "program": "dft", "known_error": "In our tests on 74 crystals, none a known magnet or with a U, 83 quadrupole couplings lay typically 10% from the measured ones, but small ones can be far off, and in four salts with nearly degenerate d orbitals Fe's Mössbauer splittings were mostly 1.6 to 3 times too large."}, "notes": ["The gradients are for atoms at rest. Vzz is the tensor's principal value of largest size. A coupling is the size of eQVzz/h, for the isotope's tabulated quadrupole moment Q (Stone, IAEA, INDC(NDS)-0833, 2021). A site's number counts its element's sites in the structure's order.", "The gradients are those of the magnetic state, whose order, uneven filling of the orbitals or slight distortion can give a site a gradient or an asymmetry that the structure's symmetry forbids. Where it makes a site's atoms differ, the largest is given. An NQR line leaves out the hyperfine field of that order, which would split it.", "The remaining notes are on the crystal's structure and ground state.", "In our tests on oxides, the gap in r²SCAN with a U missed measured ones by 0.5 eV on average, and was about as often too wide as too narrow.", "r²SCAN+U can choose the wrong magnetic order, or give one to a crystal that really has none.", "With a U, an order of the d orbitals can distort a crystal far more than it really does."], "caution": "Some of these results are doubtful; see the notes after them.", "values": {"sites": {"Ca1": {"Vzz_1e21_V_per_m2": 2.31, "asymmetry": 0.93, "isotope": "43Ca", "quadrupole_coupling_size_MHz": 2.28, "highest_NQR_line_MHz": 0.443}, "Ca2": {"Vzz_1e21_V_per_m2": 2.06, "asymmetry": 0.82, "isotope": "43Ca", "quadrupole_coupling_size_MHz": 2.04, "highest_NQR_line_MHz": 0.405}, "Mn1": {"Vzz_1e21_V_per_m2": 1.47, "asymmetry": 0.92, "Vzz_axis": "towards a neighbouring O", "isotope": "55Mn", "quadrupole_coupling_size_MHz": 11.7, "highest_NQR_line_MHz": 3.14}, "Mn2": {"Vzz_1e21_V_per_m2": -2.23, "asymmetry": 0.52, "Vzz_axis": "towards a neighbouring O", "isotope": "55Mn", "quadrupole_coupling_size_MHz": 17.8, "highest_NQR_line_MHz": 5.1}, "Cr1": {"Vzz_1e21_V_per_m2": -7.15, "asymmetry": 0.59, "isotope": "53Cr", "quadrupole_coupling_size_MHz": 25.9, "highest_NQR_line_MHz": 13.7}, "Cr2": {"Vzz_1e21_V_per_m2": -7.93, "asymmetry": 0.18, "isotope": "53Cr", "quadrupole_coupling_size_MHz": 28.8, "highest_NQR_line_MHz": 14.5}, "O1": {"Vzz_1e21_V_per_m2": 10.6, "asymmetry": 0.12, "isotope": "17O", "quadrupole_coupling_size_MHz": 6.53, "highest_NQR_line_MHz": 1.95}, "O2": {"Vzz_1e21_V_per_m2": 9.11, "asymmetry": 0.06, "isotope": "17O", "quadrupole_coupling_size_MHz": 5.64, "highest_NQR_line_MHz": 1.69}, "O3": {"Vzz_1e21_V_per_m2": 8.81, "asymmetry": 0.39, "isotope": "17O", "quadrupole_coupling_size_MHz": 5.46, "highest_NQR_line_MHz": 1.59}, "O4": {"Vzz_1e21_V_per_m2": 9.34, "asymmetry": 0.05, "isotope": "17O", "quadrupole_coupling_size_MHz": 5.78, "highest_NQR_line_MHz": 1.73}, "O5": {"Vzz_1e21_V_per_m2": 8.58, "asymmetry": 0.32, "isotope": "17O", "quadrupole_coupling_size_MHz": 5.31, "highest_NQR_line_MHz": 1.56}, "O6": {"Vzz_1e21_V_per_m2": 5.72, "asymmetry": 0.4, "isotope": "17O", "quadrupole_coupling_size_MHz": 3.54, "highest_NQR_line_MHz": 1.03}}}, "structure": {"cell": {"a": 5.269, "b": 5.326, "c": 7.411, "alpha": 90.12, "beta": 90.13, "gamma": 90.14}, "sites": [["Ca", "2i", 0.0062, 0.5397, 0.2511], ["Ca", "2i", 0.4907, 0.0389, 0.2518], ["Mn", "1a", 0, 0, 0], ["Mn", "1b", 0, 0, 0.5], ["Cr", "1e", 0.5, 0.5, 0], ["Cr", "1h", 0.5, 0.5, 0.5], ["O", "2i", 0.0734, 0.0167, 0.7504], ["O", "2i", 0.2074, 0.2866, 0.0406], ["O", "2i", 0.2115, 0.2887, 0.4654], ["O", "2i", 0.284, 0.7916, 0.464], ["O", "2i", 0.2921, 0.7889, 0.034], ["O", "2i", 0.4362, 0.5109, 0.7495]], "relaxed_in": "r²SCAN+U (U = 1.7 eV on Mn and 1 eV on Cr)", "starting_structure": "a calculated one from the Open Quantum Materials Database"}, "ground_state": {"method": "r²SCAN+U", "program": "dft", "energy_above_hull_meV_per_atom": 35, "magnetic_order": "ferrimagnetic"}, "notes_on_the_results": {"notes": ["By Löwdin's projections, Mn1's d orbitals hold 4.98 electrons, and dxy + dx²−y² − (dxz + dyz)/2 − dz² is +0.01, with z along the axis of Vzz; Mn2's d orbitals hold 4.99 electrons, and dxy + dx²−y² − (dxz + dyz)/2 − dz² is −0.03, with z along the axis of Vzz. These counts move charge from anions to cations, so they compare only between sites with like neighbours, and to about 0.03 electron. A positive imbalance makes Vzz more positive, but uneven p orbitals, which aren't counted, often outweigh it.", "Where the asymmetry is near 1, Vzz's sign and axis say little.", "The remaining notes are on the crystal's structure and ground state.", "The crystal's structure is within 0.1 Å of space group P2_1/m.", "The crystal's relaxation began in space group P2_1/m with 20 atoms in the primitive cell, and didn't keep that symmetry.", "In rougher runs, whose k-points may differ, another magnetic order has nearly the lowest one's energy, and a gap in r²SCAN+U that is about 0.4 eV wider.", "The electrons with a U may settle in several states, and this is the lowest that a search found in this cell."]}, "run_times": {"this_property": ["r²SCAN+U single point with electric field gradients (20 atoms, 480 k-points, spin-polarised): 2.3 min on 16 vCPUs (AMD EPYC).", "r²SCAN+U single point (20 atoms, 480 k-points, spin-polarised): 2.6 min on 16 vCPUs (AMD EPYC).", "Together these used 78 vCPU-minutes."]}}